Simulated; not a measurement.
{"formula": "LaIrAl5", "space_group": "P4/mmm", "property": "orbital make-up of the electronic states", "method": {"name": "r²SCAN, with Löwdin's projections of the states", "program": "our DFT code", "known_error": "In our tests on 61 crystals, our DFT code and VASP agreed within 0.05 eV on a centre and 1 point on a share nine times in ten, but another choice of orbitals often changes a share by 10 to 60% of itself, and typically moves a centre by 0.1 eV, or by 0.3 for an early metal's d and 0.7 for a metal's p."}, "notes": ["Our DFT code projects the states on free atoms' orbitals, made orthogonal by Löwdin's method, and our own script averages over energy, so counts and shares are approximate.", "A shell's centre is the mean energy of the middle 80% of its filled states, over all its element's atoms, and its marks are the means around their 10% and 90% points. Its count includes its share of the bonds, so a formally empty shell has one too.", "Energies are from the Fermi level, and states are counted down to −12 eV, or −17 for La 5d and Al 3p. A shell may have gaps between its marks, so its centre is a mean and needn't be a level. Weight in a distant band can pull a mark far out, and the centre too.", "Densities of states are of both spins, and are converged to about 5%, except beside narrow peaks and in dips. Those at the Fermi level are averaged over about 0.1 eV, so beside a steep edge they take in its tail.", "The rest of the states lies in shells that aren't named, such as most elements' outer s, or in no orbital, as between the atoms. Most metals' empty p shells aren't projected on, so their neighbours' counts and shares take in part of that weight.", "The d shell of La is wide enough to take in part of the neighbours' states, so its weight in the filled states and at the Fermi level can be too high.", "The f shell of La is empty in the free atom, so its count is mixed in from other states, and its weight in the filled states and at the Fermi level depends much on the projection.", "These states are calculated without spin–orbit coupling, which would split Ir 5d."], "structure": {"cell": {"a": 4.365, "c": 7.111}, "sites": [["La", "1a", 0, 0, 0], ["Ir", "1b", 0, 0, 0.5], ["Al", "1c", 0.5, 0.5, 0], ["Al", "4i", 0, 0.5, 0.3132]], "relaxed_in": "r²SCAN", "starting_structure": "a calculated one from the Alexandria database"}, "values": {"filled_shells": {"La 5d": {"electrons_per_atom": 2.9, "centre_eV": -2.51, "lower_mark_eV": -5.8, "upper_mark_eV": -0.7}, "La 4f": {"electrons_per_atom": 0.2, "centre_eV": -1.59, "lower_mark_eV": -4.3, "upper_mark_eV": -0.2}, "Ir 5d": {"electrons_per_atom": 8.2, "centre_eV": -3.54, "lower_mark_eV": -5.4, "upper_mark_eV": -1.7}, "Al 3p": {"electrons_per_atom": 2.0, "centre_eV": -3.33, "lower_mark_eV": -8.2, "upper_mark_eV": -0.9}}, "states_at_the_fermi_level_per_eV_per_atom": 0.24, "mean_states_per_eV_per_atom_in_ranges_from_the_fermi_level": {"−1.5 to 0 eV": 0.47, "−0.3 to 0 eV": 0.25, "0 to 0.3 eV": 0.24, "0 to 1.5 eV": 0.35}, "shares_at_the_fermi_level_percent": {"Al 3p": 50, "La 5d": 22, "Ir 5d": 13, "La 4f": 4, "the rest": 11}, "states_at_the_fermi_level_per_eV_per_atom_of_its_element": {"La 5d": 0.36, "La 4f": 0.074, "Ir 5d": 0.21, "Al 3p": 0.17}}, "ground_state": {"method": "r²SCAN", "program": "our DFT code", "energy_above_hull_meV_per_atom": 73, "magnetic_order": "none"}, "notes_on_the_results": {"notes": ["Within 1.5 eV of the Fermi level the density of states, per eV and atom and averaged over about 0.1 eV, is highest (0.97) at −1.30 eV. It stays above half of that from −1.88 to −1.02 eV, which reaches beyond those 1.5 eV. Within 1.5 eV of the Fermi level it is lowest (0.23) at +0.10 eV."]}, "run_times": {"this_property": ["Our DFT code, r²SCAN single point with density of states (7 atoms, 320 k-points, 2,250-point k-mesh for the density of states): 24 s on 4 vCPUs (AMD EPYC)."]}}